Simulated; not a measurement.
{"material": "amorphous Ge₀.₈Si₀.₂O₂ on GaN", "family": "amorphous insulators on GaN and silicon carbide", "design": {"channel": "GaN", "host": "Ge", "guest": "Si", "share": 0.2, "nitrogen": 0}, "what": "one periodic stack of amorphous Ge₀.₈Si₀.₂O₂ and GaN(0001), with two interfaces", "formula": "Ga120Ge32H18N120O89Si8", "method": "Quenched from the melt with the learned potential PET-MAD, and partly relaxed in r²SCAN with the channel's inner planes held. The barriers use this stack's line-up, HSE06 edges for the channel, and dielectric-dependent PBE0 edges for the vibrating glass. The channel is two mirrored halves, whose backs are capped with hydrogen and face each other across a gap.", "check_against_measurements": {"summary": "Barriers for holes were compared with 18 photoemission values from three groups, mostly of simple oxides on GaN. A change of insulator within one group's values was 0.63 eV off, against 1.03 eV for predicting no change, but among the metal oxides alone it was hardly better than predicting no change. Barriers for electrons failed the same check (1.6 eV off, no better than no change), and oxynitrides, the interface's own dipole and the other properties are unchecked.", "properties": {"barrier for holes": {"bar": "missed, with an error in a change of 0.63 eV, where 0.5 was allowed and predicting no change gives 1.03", "least_change_taken_as_resolved": "0.65 eV"}}, "failed": {"barrier for electrons": "an error in a change of 1.63 eV, against a bar of 0.50 and 1.60 for predicting no change"}}, "known_limit": "Against 12 measured cases on GaN and SiC, ten of this method's conduction edges were within about 0.8 eV, as often high as low. MgO's was about 3 eV too low, and that of an oxide of Al and Ti 1.5 eV too high. So a change in the barrier for electrons between insulators was no better than predicting none.", "caveats": ["By our own rule, a cell is partly crystallised if its cations' strongest Bragg peak is over half a perfect crystal's. Glassy ones have 0.15 to 0.4 of it, and some lie between.", "The hybrid's gaps of these glasses can miss those of real films by about 2 eV either way. Silica's is 9.9 eV against a measured 8.9 (Afanas'ev and Stesmans, 2000), and MgO's barriers on GaN are 2.3 eV for holes and 0.1 for electrons, against a measured 1.2 and 2.8 (Supardan and colleagues, 2019)."], "quench_ps": 14.1, "partly_crystallised": false, "strongest_bragg_peak_of_the_cations": 0.233, "barriers_ev": {"electrons": 1.212, "holes": 2.771}, "r2scan_gap_at_one_k_point_ev": 2.266, "largest_force_left_ev_angstrom": 0.05, "structure_from_learned_potential": {"lattice_angstrom": [[9.567, 5.524, 0.0], [-9.567, 5.524, 0.0], [0.0, 0.0, 48.112]], "sites_fractional": [["Ga", 0.9866, 0.4891, 0.5849], ["Ga", 0.1676, 0.8391, 0.585], ["Ga", 0.9967, 0.0046, 0.5837], ["Ga", 0.1633, 0.3375, 0.5825], ["Ga", 0.3346, 0.6704, 0.5813], ["Ga", 0.335, 0.1677, 0.5813], ["Ga", 0.498, 0.5028, 0.5804], ["Ga", 0.6664, 0.8312, 0.5814], ["Ga", 0.5109, 0.9984, 0.5855], ["Ga", 0.6717, 0.3385, 0.5848], ["Ga", 0.8394, 0.6714, 0.5829], ["Ga", 0.8374, 0.1714, 0.5824], ["N", 0.1593, 0.6653, 0.5727], ["N", 0.3416, 0.0018, 0.5712], ["N", 0.1668, 0.169, 0.5706], ["N", 0.3329, 0.5024, 0.5681], ["N", 0.5013, 0.8344, 0.5684], ["N", 0.4997, 0.3347, 0.5696], ["N", 0.6692, 0.6643, 0.5695], ["N", 0.832, 0.9996, 0.5687], ["N", 0.6689, 0.1706, 0.571], ["N", 0.8315, 0.5031, 0.5692], ["N", 0.0044, 0.8422, 0.5699], ["N", 0.001, 0.3379, 0.5681], ["Ga", 0.1643, 0.6658, 0.5304], ["Ga", 0.3351, 0.9996, 0.5299], ["Ga", 0.1661, 0.1669, 0.5295], ["Ga", 0.333, 0.5002, 0.5284], ["Ga", 0.5004, 0.8341, 0.5287], ["Ga", 0.5007, 0.3335, 0.5291], ["Ga", 0.6677, 0.6665, 0.529], ["Ga", 0.8337, 0.0002, 0.5289], ["Ga", 0.6668, 0.1671, 0.53], ["Ga", 0.833, 0.5, 0.5293], ["Ga", 0.0009, 0.8349, 0.5296], ["Ga", 0.0001, 0.3344, 0.5287], ["N", 0.0, 0.5, 0.5159], ["N", 0.1667, 0.8333, 0.5159], ["N", 0.0, 0.0, 0.5159], ["N", 0.1667, 0.3333, 0.5159], ["N", 0.3333, 0.6667, 0.5159], ["N", 0.3333, 0.1667, 0.5159], ["N", 0.5, 0.5, 0.5159], ["N", 0.6667, 0.8333, 0.5159], ["N", 0.5, 0.0, 0.5159], ["N", 0.6667, 0.3333, 0.5159], ["N", 0.8333, 0.6667, 0.5159], ["N", 0.8333, 0.1667, 0.5159], ["Ga", 0.0, 0.5, 0.4752], ["Ga", 0.1667, 0.8333, 0.4752], ["Ga", 0.0, 0.0, 0.4752], ["Ga", 0.1667, 0.3333, 0.4752], ["Ga", 0.3333, 0.6667, 0.4752], ["Ga", 0.3333, 0.1667, 0.4752], ["Ga", 0.5, 0.5, 0.4752], ["Ga", 0.6667, 0.8333, 0.4752], ["Ga", 0.5, 0.0, 0.4752], ["Ga", 0.6667, 0.3333, 0.4752], ["Ga", 0.8333, 0.6667, 0.4752], ["Ga", 0.8333, 0.1667, 0.4752], ["N", 0.1667, 0.6667, 0.4619], ["N", 0.3333, 1.0, 0.4619], ["N", 0.1667, 0.1667, 0.4619], ["N", 0.3333, 0.5, 0.4619], ["N", 0.5, 0.8333, 0.4619], ["N", 0.5, 0.3333, 0.4619], ["N", 0.6667, 0.6667, 0.4619], ["N", 0.8333, 1.0, 0.4619], ["N", 0.6667, 0.1667, 0.4619], ["N", 0.8333, 0.5, 0.4619], ["N", 0.0, 0.8333, 0.4619], ["N", 1.0, 0.3333, 0.4619], ["Ga", 0.1667, 0.6667, 0.4212], ["Ga", 0.3333, 1.0, 0.4212], ["Ga", 0.1667, 0.1667, 0.4212], ["Ga", 0.3333, 0.5, 0.4212], ["Ga", 0.5, 0.8333, 0.4212], ["Ga", 0.5, 0.3333, 0.4212], ["Ga", 0.6667, 0.6667, 0.4212], ["Ga", 0.8333, 1.0, 0.4212], ["Ga", 0.6667, 0.1667, 0.4212], ["Ga", 0.8333, 0.5, 0.4212], ["Ga", 0.0, 0.8333, 0.4212], ["Ga", 1.0, 0.3333, 0.4212], ["N", 0.0, 0.5, 0.4079], ["N", 0.1667, 0.8333, 0.4079], ["N", 0.0, 0.0, 0.4079], ["N", 0.1667, 0.3333, 0.4079], ["N", 0.3333, 0.6667, 0.4079], ["N", 0.3333, 0.1667, 0.4079], ["N", 0.5, 0.5, 0.4079], ["N", 0.6667, 0.8333, 0.4079], ["N", 0.5, 0.0, 0.4079], ["N", 0.6667, 0.3333, 0.4079], ["N", 0.8333, 0.6667, 0.4079], ["N", 0.8333, 0.1667, 0.4079], ["Ga", 0.0, 0.5, 0.3672], ["Ga", 0.1667, 0.8333, 0.3672], ["Ga", 0.0, 0.0, 0.3672], ["Ga", 0.1667, 0.3333, 0.3672], ["Ga", 0.3333, 0.6667, 0.3672], ["Ga", 0.3333, 0.1667, 0.3672], ["Ga", 0.5, 0.5, 0.3672], ["Ga", 0.6667, 0.8333, 0.3672], ["Ga", 0.5, 0.0, 0.3672], ["Ga", 0.6667, 0.3333, 0.3672], ["Ga", 0.8333, 0.6667, 0.3672], ["Ga", 0.8333, 0.1667, 0.3672], ["N", 0.1667, 0.6667, 0.3539], ["N", 0.3333, 1.0, 0.3539], ["N", 0.1667, 0.1667, 0.3539], ["N", 0.3333, 0.5, 0.3539], ["N", 0.5, 0.8333, 0.3539], ["N", 0.5, 0.3333, 0.3539], ["N", 0.6667, 0.6667, 0.3539], ["N", 0.8333, 1.0, 0.3539], ["N", 0.6667, 0.1667, 0.3539], ["N", 0.8333, 0.5, 0.3539], ["N", 0.0, 0.8333, 0.3539], ["N", 1.0, 0.3333, 0.3539], ["H", 0.3333, 1.0, 0.3327], ["H", 0.1667, 0.1667, 0.3327], ["H", 0.3333, 0.5, 0.3327], ["H", 0.5, 0.8333, 0.3327], ["H", 0.6667, 0.6667, 0.3327], ["H", 0.6667, 0.1667, 0.3327], ["H", 0.8333, 0.5, 0.3327], ["H", 0.0, 0.8333, 0.3327], ["H", 1.0, 0.3333, 0.3327], ["Ga", 0.0059, 0.5042, 0.0051], ["Ga", 0.1646, 0.8297, 0.9991], ["Ga", 0.0047, 0.0034, 0.0007], ["Ga", 0.181, 0.3419, 0.996], ["Ga", 0.3432, 0.666, 0.9988], ["Ga", 0.3363, 0.1693, 0.9981], ["Ga", 0.5046, 0.499, 0.002], ["Ga", 0.6737, 0.8374, 0.9985], ["Ga", 0.5031, 0.0011, 0.0057], ["Ga", 0.6695, 0.3349, 1.0], ["Ga", 0.8377, 0.6712, 0.9976], ["Ga", 0.8397, 0.1676, 0.9995], ["N", 0.1764, 0.6685, 0.0133], ["N", 0.3326, 0.9978, 0.0123], ["N", 0.1734, 0.1731, 0.0124], ["N", 0.3399, 0.5021, 0.0142], ["N", 0.5053, 0.836, 0.0134], ["N", 0.502, 0.3303, 0.0142], ["N", 0.6708, 0.6695, 0.0131], ["N", 0.8374, 0.0025, 0.0147], ["N", 0.6711, 0.1689, 0.0131], ["N", 0.8387, 0.5039, 0.0133], ["N", 0.0019, 0.8336, 0.0134], ["N", 0.009, 0.3374, 0.012], ["Ga", 0.1695, 0.6681, 0.0541], ["Ga", 0.3315, 0.9999, 0.0539], ["Ga", 0.1679, 0.1685, 0.0529], ["Ga", 0.3335, 0.4996, 0.0538], ["Ga", 0.5011, 0.8319, 0.0541], ["Ga", 0.4996, 0.3325, 0.054], ["Ga", 0.6677, 0.6677, 0.0534], ["Ga", 0.8336, 0.9997, 0.054], ["Ga", 0.6689, 0.1684, 0.0542], ["Ga", 0.8332, 0.5013, 0.0541], ["Ga", 0.9991, 0.833, 0.0535], ["Ga", 0.0021, 0.3326, 0.0535], ["N", 0.0, 0.5, 0.0673], ["N", 0.1667, 0.8333, 0.0673], ["N", 0.0, 0.0, 0.0673], ["N", 0.1667, 0.3333, 0.0673], ["N", 0.3333, 0.6667, 0.0673], ["N", 0.3333, 0.1667, 0.0673], ["N", 0.5, 0.5, 0.0673], ["N", 0.6667, 0.8333, 0.0673], ["N", 0.5, 0.0, 0.0673], ["N", 0.6667, 0.3333, 0.0673], ["N", 0.8333, 0.6667, 0.0673], ["N", 0.8333, 0.1667, 0.0673], ["Ga", 0.0, 0.5, 0.108], ["Ga", 0.1667, 0.8333, 0.108], ["Ga", 0.0, 0.0, 0.108], ["Ga", 0.1667, 0.3333, 0.108], ["Ga", 0.3333, 0.6667, 0.108], ["Ga", 0.3333, 0.1667, 0.108], ["Ga", 0.5, 0.5, 0.108], ["Ga", 0.6667, 0.8333, 0.108], ["Ga", 0.5, 0.0, 0.108], ["Ga", 0.6667, 0.3333, 0.108], ["Ga", 0.8333, 0.6667, 0.108], ["Ga", 0.8333, 0.1667, 0.108], ["N", 0.1667, 0.6667, 0.1213], ["N", 0.3333, 1.0, 0.1213], ["N", 0.1667, 0.1667, 0.1213], ["N", 0.3333, 0.5, 0.1213], ["N", 0.5, 0.8333, 0.1213], ["N", 0.5, 0.3333, 0.1213], ["N", 0.6667, 0.6667, 0.1213], ["N", 0.8333, 1.0, 0.1213], ["N", 0.6667, 0.1667, 0.1213], ["N", 0.8333, 0.5, 0.1213], ["N", 0.0, 0.8333, 0.1213], ["N", 1.0, 0.3333, 0.1213], ["Ga", 0.1667, 0.6667, 0.1619], ["Ga", 0.3333, 1.0, 0.1619], ["Ga", 0.1667, 0.1667, 0.1619], ["Ga", 0.3333, 0.5, 0.1619], ["Ga", 0.5, 0.8333, 0.1619], ["Ga", 0.5, 0.3333, 0.1619], ["Ga", 0.6667, 0.6667, 0.1619], ["Ga", 0.8333, 1.0, 0.1619], ["Ga", 0.6667, 0.1667, 0.1619], ["Ga", 0.8333, 0.5, 0.1619], ["Ga", 0.0, 0.8333, 0.1619], ["Ga", 1.0, 0.3333, 0.1619], ["N", 0.0, 0.5, 0.1753], ["N", 0.1667, 0.8333, 0.1753], ["N", 0.0, 0.0, 0.1753], ["N", 0.1667, 0.3333, 0.1753], ["N", 0.3333, 0.6667, 0.1753], ["N", 0.3333, 0.1667, 0.1753], ["N", 0.5, 0.5, 0.1753], ["N", 0.6667, 0.8333, 0.1753], ["N", 0.5, 0.0, 0.1753], ["N", 0.6667, 0.3333, 0.1753], ["N", 0.8333, 0.6667, 0.1753], ["N", 0.8333, 0.1667, 0.1753], ["Ga", 0.0, 0.5, 0.2159], ["Ga", 0.1667, 0.8333, 0.2159], ["Ga", 0.0, 0.0, 0.2159], ["Ga", 0.1667, 0.3333, 0.2159], ["Ga", 0.3333, 0.6667, 0.2159], ["Ga", 0.3333, 0.1667, 0.2159], ["Ga", 0.5, 0.5, 0.2159], ["Ga", 0.6667, 0.8333, 0.2159], ["Ga", 0.5, 0.0, 0.2159], ["Ga", 0.6667, 0.3333, 0.2159], ["Ga", 0.8333, 0.6667, 0.2159], ["Ga", 0.8333, 0.1667, 0.2159], ["N", 0.1667, 0.6667, 0.2292], ["N", 0.3333, 1.0, 0.2292], ["N", 0.1667, 0.1667, 0.2292], ["N", 0.3333, 0.5, 0.2292], ["N", 0.5, 0.8333, 0.2292], ["N", 0.5, 0.3333, 0.2292], ["N", 0.6667, 0.6667, 0.2292], ["N", 0.8333, 1.0, 0.2292], ["N", 0.6667, 0.1667, 0.2292], ["N", 0.8333, 0.5, 0.2292], ["N", 0.0, 0.8333, 0.2292], ["N", 1.0, 0.3333, 0.2292], ["H", 0.3333, 1.0, 0.2504], ["H", 0.1667, 0.1667, 0.2504], ["H", 0.3333, 0.5, 0.2504], ["H", 0.5, 0.8333, 0.2504], ["H", 0.6667, 0.6667, 0.2504], ["H", 0.6667, 0.1667, 0.2504], ["H", 0.8333, 0.5, 0.2504], ["H", 0.0, 0.8333, 0.2504], ["H", 1.0, 0.3333, 0.2504], ["Ge", 0.4148, 0.7179, 0.7522], ["O", 0.6815, 0.9204, 0.7173], ["O", 0.5188, 0.9933, 0.6915], ["Ge", 0.3845, 0.5359, 0.9442], ["O", 0.8219, 0.7776, 0.7646], ["O", 0.6918, 0.8181, 0.6182], ["O", 0.707, 0.7799, 0.8132], ["O", 0.8644, 0.3767, 0.6148], ["O", 0.0293, 0.3193, 0.9038], ["Si", 0.6748, 0.7244, 0.7812], ["O", 0.1651, 0.5613, 0.8656], ["O", 0.8882, 0.612, 0.7288], ["Si", 0.2021, 0.4599, 0.7797], ["Ge", 0.6418, 0.1706, 0.694], ["Si", 0.5415, 0.8614, 0.6981], ["Ge", 0.3026, 0.1054, 0.9274], ["O", 0.2199, 0.3527, 0.8592], ["O", 0.2036, 0.0385, 0.6747], ["O", 0.5381, 0.233, 0.7075], ["Ge", 0.6606, 0.223, 0.7795], ["Ge", 0.5335, 0.4089, 0.7633], ["O", 0.672, 0.3494, 0.9629], ["Si", 0.8375, 0.366, 0.6485], ["O", 0.1814, 0.8743, 0.8637], ["O", 0.3534, 0.1527, 0.9612], ["O", 0.0004, 0.0082, 0.9633], ["O", 0.3763, 0.2669, 0.775], ["O", 0.0109, 0.2218, 0.8219], ["O", 0.0142, 0.0886, 0.7199], ["O", 0.5046, 0.4771, 0.9633], ["O", 0.7003, 0.2291, 0.6605], ["O", 0.833, 0.2707, 0.7875], ["O", 0.9324, 0.1713, 0.6133], ["Ge", 0.6653, 0.4908, 0.9484], ["O", 0.6601, 0.3584, 0.7618], ["O", 0.3298, 0.183, 0.6232], ["O", 0.0512, 0.7399, 0.7813], ["O", 0.4439, 0.9979, 0.8513], ["O", 0.1025, 0.0434, 0.7729], ["Ge", 0.952, 0.1071, 0.6438], ["O", 0.1962, 0.1694, 0.9149], ["O", 0.9207, 0.5906, 0.875], ["O", 0.6211, 0.3495, 0.6212], ["O", 0.2764, 0.9352, 0.9238], ["O", 0.4721, 0.3889, 0.6697], ["O", 0.5312, 0.4649, 0.7292], ["O", 0.8312, 0.503, 0.6595], ["Ge", 0.252, 0.1249, 0.7941], ["O", 0.089, 0.2004, 0.6668], ["Si", 0.1167, 0.208, 0.8439], ["Ge", 0.8732, 0.2514, 0.8216], ["O", 0.7919, 0.0154, 0.6601], ["Ge", 0.1232, 0.7743, 0.9298], ["O", 0.2121, 0.1635, 0.8263], ["O", 0.3936, 0.6777, 0.9626], ["O", 0.0978, 0.7534, 0.9652], ["O", 0.7336, 0.5465, 0.8304], ["O", 0.8991, 0.6904, 0.6188], ["Ge", 0.3245, 0.5246, 0.6336], ["O", 0.0292, 0.0105, 0.6253], ["O", 0.6973, 0.8676, 0.9615], ["O", 0.8528, 0.1632, 0.9624], ["Si", 0.5553, 0.341, 0.8926], ["Ge", 0.1176, 0.5395, 0.669], ["O", 0.4622, 0.4849, 0.621], ["O", 0.3127, 0.7844, 0.766], ["Ge", 0.636, 0.9044, 0.64], ["O", 0.377, 0.6837, 0.6184], ["O", 0.776, 0.2026, 0.7177], ["O", 0.3289, 0.5384, 0.7577], ["Ge", 0.4624, 0.335, 0.704], ["Si", 0.1758, 0.7042, 0.7861], ["Ge", 0.5903, 0.1511, 0.8428], ["Ge", 0.4798, 0.3452, 0.6357], ["O", 0.11, 0.6136, 0.9201], ["O", 0.8553, 0.0628, 0.7632], ["O", 0.8046, 0.6453, 0.9603], ["O", 0.8833, 0.0332, 0.9149], ["O", 0.006, 0.8043, 0.9094], ["O", 0.2298, 0.3896, 0.9596], ["O", 0.4173, 0.7425, 0.7166], ["Ge", 0.0438, 0.1652, 0.903], ["O", 0.6741, 0.4512, 0.9132], ["O", 0.5845, 0.5554, 0.7834], ["O", 0.1163, 0.3033, 0.7679], ["O", 0.4449, 0.6327, 0.8572], ["O", 0.9076, 0.4096, 0.8364], ["O", 0.5425, 0.7946, 0.6682], ["Ge", 0.1854, 0.0197, 0.6388], ["O", 0.971, 0.3715, 0.6651], ["O", 0.181, 0.383, 0.6193], ["O", 0.4854, 0.4183, 0.8768], ["O", 0.2023, 0.8931, 0.6223], ["Ge", 0.5179, 0.5894, 0.886], ["O", 0.1207, 0.6311, 0.6991], ["Ge", 0.8529, 0.0121, 0.9506], ["O", 0.2965, 0.9997, 0.8033], ["Ge", 0.9572, 0.7527, 0.7534], ["O", 0.5737, 0.9975, 0.6212], ["O", 0.5771, 0.2215, 0.8112], ["O", 0.6497, 0.309, 0.8665], ["Ge", 0.1423, 0.1348, 0.6945], ["O", 0.451, 0.1911, 0.905], ["O", 0.2722, 0.5322, 0.6678], ["Ge", 0.7321, 0.0594, 0.7404], ["Ge", 0.0318, 0.1327, 0.7555], ["O", 0.0863, 0.6287, 0.6413], ["O", 0.9333, 0.8226, 0.8465], ["O", 0.6922, 0.7034, 0.8742], ["Ge", 0.0218, 0.714, 0.7042], ["O", 0.6005, 0.0649, 0.7613], ["O", 0.309, 0.5247, 0.9095], ["O", 0.9852, 0.7625, 0.6717], ["O", 0.0825, 0.8607, 0.7271], ["Ge", 0.0059, 0.7762, 0.8739], ["Ge", 0.2801, 0.9051, 0.834], ["Ge", 0.7539, 0.7125, 0.841], ["O", 0.5455, 0.6122, 0.9217], ["Ge", 0.2748, 0.5198, 0.8464], ["O", 0.1091, 0.537, 0.7808], ["Ge", 0.8089, 0.4735, 0.8511], ["Ge", 0.1451, 0.501, 0.9007], ["O", 0.2865, 0.2532, 0.7132], ["Si", 0.9498, 0.6515, 0.6462], ["O", 0.2714, 0.4873, 0.8106], ["O", 0.5818, 0.7861, 0.7673], ["O", 0.7311, 0.1223, 0.8408], ["O", 0.0291, 0.1031, 0.8685], ["O", 0.2315, 0.7433, 0.8184]]}, "structure_after_r2scan": {"lattice_angstrom": [[9.567, 5.524, 0.0], [-9.567, 5.524, 0.0], [0.0, 0.0, 48.112]], "sites_fractional": [["Ga", 0.9835, 0.488, 0.5845], ["Ga", 0.1664, 0.8375, 0.5847], ["Ga", 0.9964, 0.0009, 0.5825], ["Ga", 0.1647, 0.3367, 0.5817], ["Ga", 0.3326, 0.6696, 0.5812], ["Ga", 0.3341, 0.1668, 0.5814], ["Ga", 0.4969, 0.5019, 0.5809], ["Ga", 0.6645, 0.8303, 0.5815], ["Ga", 0.5087, 0.9972, 0.5859], ["Ga", 0.6726, 0.3374, 0.5861], ["Ga", 0.8359, 0.6692, 0.583], ["Ga", 0.836, 0.169, 0.5828], ["N", 0.1574, 0.664, 0.5724], ["N", 0.34, 0.0009, 0.5713], ["N", 0.1658, 0.1671, 0.5702], ["N", 0.3325, 0.5019, 0.5682], ["N", 0.4998, 0.8337, 0.5685], ["N", 0.4991, 0.3344, 0.57], ["N", 0.6671, 0.6639, 0.5696], ["N", 0.8323, 0.9994, 0.5692], ["N", 0.6673, 0.1688, 0.5713], ["N", 0.8292, 0.5024, 0.569], ["N", 0.002, 0.8383, 0.5698], ["N", 0.9996, 0.3353, 0.5686], ["Ga", 0.164, 0.6657, 0.5303], ["Ga", 0.3352, 0.9996, 0.53], ["Ga", 0.1663, 0.1668, 0.5291], ["Ga", 0.3333, 0.5003, 0.5284], ["Ga", 0.5003, 0.8343, 0.5288], ["Ga", 0.5009, 0.3337, 0.5294], ["Ga", 0.6673, 0.6663, 0.529], ["Ga", 0.8334, 0.0003, 0.5289], ["Ga", 0.6662, 0.1671, 0.5303], ["Ga", 0.8324, 0.4999, 0.5292], ["Ga", 0.0003, 0.834, 0.5293], ["Ga", 0.9997, 0.334, 0.5288], ["N", 0.0, 0.5, 0.5159], ["N", 0.1667, 0.8333, 0.5159], ["N", 0.0, 0.0, 0.5159], ["N", 0.1667, 0.3333, 0.5159], ["N", 0.3333, 0.6667, 0.5159], ["N", 0.3333, 0.1667, 0.5159], ["N", 0.5, 0.5, 0.5159], ["N", 0.6667, 0.8333, 0.5159], ["N", 0.5, 0.0, 0.5159], ["N", 0.6667, 0.3333, 0.5159], ["N", 0.8333, 0.6667, 0.5159], ["N", 0.8333, 0.1667, 0.5159], ["Ga", 0.0, 0.5, 0.4752], ["Ga", 0.1667, 0.8333, 0.4752], ["Ga", 0.0, 0.0, 0.4752], ["Ga", 0.1667, 0.3333, 0.4752], ["Ga", 0.3333, 0.6667, 0.4752], ["Ga", 0.3333, 0.1667, 0.4752], ["Ga", 0.5, 0.5, 0.4752], ["Ga", 0.6667, 0.8333, 0.4752], ["Ga", 0.5, 0.0, 0.4752], ["Ga", 0.6667, 0.3333, 0.4752], ["Ga", 0.8333, 0.6667, 0.4752], ["Ga", 0.8333, 0.1667, 0.4752], ["N", 0.1667, 0.6667, 0.4619], ["N", 0.3333, 1.0, 0.4619], ["N", 0.1667, 0.1667, 0.4619], ["N", 0.3333, 0.5, 0.4619], ["N", 0.5, 0.8333, 0.4619], ["N", 0.5, 0.3333, 0.4619], ["N", 0.6667, 0.6667, 0.4619], ["N", 0.8333, 1.0, 0.4619], ["N", 0.6667, 0.1667, 0.4619], ["N", 0.8333, 0.5, 0.4619], ["N", 0.0, 0.8333, 0.4619], ["N", 1.0, 0.3333, 0.4619], ["Ga", 0.1667, 0.6667, 0.4212], ["Ga", 0.3333, 1.0, 0.4212], ["Ga", 0.1667, 0.1667, 0.4212], ["Ga", 0.3333, 0.5, 0.4212], ["Ga", 0.5, 0.8333, 0.4212], ["Ga", 0.5, 0.3333, 0.4212], ["Ga", 0.6667, 0.6667, 0.4212], ["Ga", 0.8333, 1.0, 0.4212], ["Ga", 0.6667, 0.1667, 0.4212], ["Ga", 0.8333, 0.5, 0.4212], ["Ga", 0.0, 0.8333, 0.4212], ["Ga", 1.0, 0.3333, 0.4212], ["N", 0.0, 0.5, 0.4079], ["N", 0.1667, 0.8333, 0.4079], ["N", 0.0, 0.0, 0.4079], ["N", 0.1667, 0.3333, 0.4079], ["N", 0.3333, 0.6667, 0.4079], ["N", 0.3333, 0.1667, 0.4079], ["N", 0.5, 0.5, 0.4079], ["N", 0.6667, 0.8333, 0.4079], ["N", 0.5, 0.0, 0.4079], ["N", 0.6667, 0.3333, 0.4079], ["N", 0.8333, 0.6667, 0.4079], ["N", 0.8333, 0.1667, 0.4079], ["Ga", 0.0, 0.5, 0.3672], ["Ga", 0.1667, 0.8333, 0.3672], ["Ga", 0.0, 0.0, 0.3672], ["Ga", 0.1667, 0.3333, 0.3672], ["Ga", 0.3333, 0.6667, 0.3672], ["Ga", 0.3333, 0.1667, 0.3672], ["Ga", 0.5, 0.5, 0.3672], ["Ga", 0.6667, 0.8333, 0.3672], ["Ga", 0.5, 0.0, 0.3672], ["Ga", 0.6667, 0.3333, 0.3672], ["Ga", 0.8333, 0.6667, 0.3672], ["Ga", 0.8333, 0.1667, 0.3672], ["N", 0.1667, 0.6667, 0.3539], ["N", 0.3333, 1.0, 0.3539], ["N", 0.1667, 0.1667, 0.3539], ["N", 0.3333, 0.5, 0.3539], ["N", 0.5, 0.8333, 0.3539], ["N", 0.5, 0.3333, 0.3539], ["N", 0.6667, 0.6667, 0.3539], ["N", 0.8333, 1.0, 0.3539], ["N", 0.6667, 0.1667, 0.3539], ["N", 0.8333, 0.5, 0.3539], ["N", 0.0, 0.8333, 0.3539], ["N", 1.0, 0.3333, 0.3539], ["H", 0.3333, 1.0, 0.3327], ["H", 0.1667, 0.1667, 0.3327], ["H", 0.3333, 0.5, 0.3327], ["H", 0.5, 0.8333, 0.3327], ["H", 0.6667, 0.6667, 0.3327], ["H", 0.6667, 0.1667, 0.3327], ["H", 0.8333, 0.5, 0.3327], ["H", 0.0, 0.8333, 0.3327], ["H", 1.0, 0.3333, 0.3327], ["Ga", 0.0035, 0.5042, 0.0044], ["Ga", 0.1586, 0.8241, 0.9992], ["Ga", 0.0004, 0.9996, 0.0005], ["Ga", 0.1755, 0.3394, 0.9965], ["Ga", 0.3389, 0.6641, 0.9992], ["Ga", 0.3323, 0.167, 0.998], ["Ga", 0.5003, 0.497, 0.002], ["Ga", 0.6693, 0.834, 0.9996], ["Ga", 0.5005, 0.9987, 0.0056], ["Ga", 0.6658, 0.3319, 0.0005], ["Ga", 0.8332, 0.667, 0.997], ["Ga", 0.8376, 0.1656, 0.9999], ["N", 0.1737, 0.6669, 0.0137], ["N", 0.329, 0.995, 0.0116], ["N", 0.1683, 0.1698, 0.0122], ["N", 0.3363, 0.5, 0.0143], ["N", 0.5014, 0.8331, 0.0136], ["N", 0.4978, 0.3279, 0.0142], ["N", 0.6679, 0.6665, 0.0132], ["N", 0.8345, 0.9999, 0.0148], ["N", 0.6687, 0.1663, 0.0132], ["N", 0.8353, 0.5013, 0.0132], ["N", 0.9977, 0.8303, 0.0133], ["N", 0.0054, 0.3366, 0.0121], ["Ga", 0.1689, 0.6677, 0.0543], ["Ga", 0.3309, 0.9996, 0.0537], ["Ga", 0.1669, 0.1679, 0.0529], ["Ga", 0.3332, 0.4994, 0.0539], ["Ga", 0.5005, 0.8317, 0.0543], ["Ga", 0.4989, 0.3324, 0.054], ["Ga", 0.6675, 0.6671, 0.0534], ["Ga", 0.8335, 0.9995, 0.0542], ["Ga", 0.6685, 0.168, 0.0543], ["Ga", 0.833, 0.5013, 0.054], ["Ga", 0.9984, 0.8325, 0.0535], ["Ga", 0.0018, 0.333, 0.0535], ["N", 0.0, 0.5, 0.0673], ["N", 0.1667, 0.8333, 0.0673], ["N", 0.0, 0.0, 0.0673], ["N", 0.1667, 0.3333, 0.0673], ["N", 0.3333, 0.6667, 0.0673], ["N", 0.3333, 0.1667, 0.0673], ["N", 0.5, 0.5, 0.0673], ["N", 0.6667, 0.8333, 0.0673], ["N", 0.5, 0.0, 0.0673], ["N", 0.6667, 0.3333, 0.0673], ["N", 0.8333, 0.6667, 0.0673], ["N", 0.8333, 0.1667, 0.0673], ["Ga", 0.0, 0.5, 0.108], ["Ga", 0.1667, 0.8333, 0.108], ["Ga", 0.0, 0.0, 0.108], ["Ga", 0.1667, 0.3333, 0.108], ["Ga", 0.3333, 0.6667, 0.108], ["Ga", 0.3333, 0.1667, 0.108], ["Ga", 0.5, 0.5, 0.108], ["Ga", 0.6667, 0.8333, 0.108], ["Ga", 0.5, 0.0, 0.108], ["Ga", 0.6667, 0.3333, 0.108], ["Ga", 0.8333, 0.6667, 0.108], ["Ga", 0.8333, 0.1667, 0.108], ["N", 0.1667, 0.6667, 0.1213], ["N", 0.3333, 1.0, 0.1213], ["N", 0.1667, 0.1667, 0.1213], ["N", 0.3333, 0.5, 0.1213], ["N", 0.5, 0.8333, 0.1213], ["N", 0.5, 0.3333, 0.1213], ["N", 0.6667, 0.6667, 0.1213], ["N", 0.8333, 1.0, 0.1213], ["N", 0.6667, 0.1667, 0.1213], ["N", 0.8333, 0.5, 0.1213], ["N", 0.0, 0.8333, 0.1213], ["N", 1.0, 0.3333, 0.1213], ["Ga", 0.1667, 0.6667, 0.1619], ["Ga", 0.3333, 1.0, 0.1619], ["Ga", 0.1667, 0.1667, 0.1619], ["Ga", 0.3333, 0.5, 0.1619], ["Ga", 0.5, 0.8333, 0.1619], ["Ga", 0.5, 0.3333, 0.1619], ["Ga", 0.6667, 0.6667, 0.1619], ["Ga", 0.8333, 1.0, 0.1619], ["Ga", 0.6667, 0.1667, 0.1619], ["Ga", 0.8333, 0.5, 0.1619], ["Ga", 0.0, 0.8333, 0.1619], ["Ga", 1.0, 0.3333, 0.1619], ["N", 0.0, 0.5, 0.1753], ["N", 0.1667, 0.8333, 0.1753], ["N", 0.0, 0.0, 0.1753], ["N", 0.1667, 0.3333, 0.1753], ["N", 0.3333, 0.6667, 0.1753], ["N", 0.3333, 0.1667, 0.1753], ["N", 0.5, 0.5, 0.1753], ["N", 0.6667, 0.8333, 0.1753], ["N", 0.5, 0.0, 0.1753], ["N", 0.6667, 0.3333, 0.1753], ["N", 0.8333, 0.6667, 0.1753], ["N", 0.8333, 0.1667, 0.1753], ["Ga", 0.0, 0.5, 0.2159], ["Ga", 0.1667, 0.8333, 0.2159], ["Ga", 0.0, 0.0, 0.2159], ["Ga", 0.1667, 0.3333, 0.2159], ["Ga", 0.3333, 0.6667, 0.2159], ["Ga", 0.3333, 0.1667, 0.2159], ["Ga", 0.5, 0.5, 0.2159], ["Ga", 0.6667, 0.8333, 0.2159], ["Ga", 0.5, 0.0, 0.2159], ["Ga", 0.6667, 0.3333, 0.2159], ["Ga", 0.8333, 0.6667, 0.2159], ["Ga", 0.8333, 0.1667, 0.2159], ["N", 0.1667, 0.6667, 0.2292], ["N", 0.3333, 1.0, 0.2292], ["N", 0.1667, 0.1667, 0.2292], ["N", 0.3333, 0.5, 0.2292], ["N", 0.5, 0.8333, 0.2292], ["N", 0.5, 0.3333, 0.2292], ["N", 0.6667, 0.6667, 0.2292], ["N", 0.8333, 1.0, 0.2292], ["N", 0.6667, 0.1667, 0.2292], ["N", 0.8333, 0.5, 0.2292], ["N", 0.0, 0.8333, 0.2292], ["N", 1.0, 0.3333, 0.2292], ["H", 0.3333, 1.0, 0.2504], ["H", 0.1667, 0.1667, 0.2504], ["H", 0.3333, 0.5, 0.2504], ["H", 0.5, 0.8333, 0.2504], ["H", 0.6667, 0.6667, 0.2504], ["H", 0.6667, 0.1667, 0.2504], ["H", 0.8333, 0.5, 0.2504], ["H", 0.0, 0.8333, 0.2504], ["H", 1.0, 0.3333, 0.2504], ["Ge", 0.3863, 0.6969, 0.7519], ["O", 0.6564, 0.8984, 0.7178], ["O", 0.503, 0.9812, 0.6915], ["Ge", 0.3627, 0.5291, 0.9438], ["O", 0.7911, 0.7513, 0.7649], ["O", 0.6771, 0.8111, 0.6184], ["O", 0.6802, 0.7619, 0.813], ["O", 0.8515, 0.3815, 0.6142], ["O", 0.9979, 0.3045, 0.9033], ["Si", 0.6445, 0.7017, 0.7814], ["O", 0.1319, 0.5395, 0.8648], ["O", 0.8619, 0.5894, 0.729], ["Si", 0.1755, 0.4384, 0.7797], ["Ge", 0.6308, 0.1575, 0.6935], ["Si", 0.519, 0.845, 0.6981], ["Ge", 0.2703, 0.0941, 0.9282], ["O", 0.1947, 0.3359, 0.8595], ["O", 0.1792, 0.0221, 0.674], ["O", 0.5337, 0.228, 0.7067], ["Ge", 0.6307, 0.1968, 0.7801], ["Ge", 0.5054, 0.386, 0.7646], ["O", 0.6558, 0.3359, 0.9634], ["Si", 0.8241, 0.3567, 0.6478], ["O", 0.1497, 0.8398, 0.8651], ["O", 0.3342, 0.1559, 0.9607], ["O", 0.9813, 0.9834, 0.9631], ["O", 0.3498, 0.2413, 0.776], ["O", 0.9857, 0.2102, 0.8227], ["O", 0.995, 0.0711, 0.7201], ["O", 0.4927, 0.4742, 0.9634], ["O", 0.6918, 0.2159, 0.6602], ["O", 0.8011, 0.2393, 0.7884], ["O", 0.8867, 0.1711, 0.6185], ["Ge", 0.6465, 0.4758, 0.9489], ["O", 0.6335, 0.3374, 0.7638], ["O", 0.317, 0.1786, 0.6233], ["O", 0.0211, 0.7144, 0.782], ["O", 0.4128, 0.9717, 0.8525], ["O", 0.0746, 0.0197, 0.7738], ["Ge", 0.9318, 0.0996, 0.6445], ["O", 0.1663, 0.1605, 0.9156], ["O", 0.881, 0.5644, 0.8763], ["O", 0.6053, 0.3359, 0.6222], ["O", 0.24, 0.9221, 0.9264], ["O", 0.4494, 0.3758, 0.6704], ["O", 0.5065, 0.4437, 0.7304], ["O", 0.813, 0.49, 0.6598], ["Ge", 0.2233, 0.1012, 0.7952], ["O", 0.0703, 0.19, 0.6677], ["Si", 0.0897, 0.1914, 0.8443], ["Ge", 0.8436, 0.2326, 0.8228], ["O", 0.7759, 0.9948, 0.6618], ["Ge", 0.09, 0.7568, 0.9311], ["O", 0.1829, 0.144, 0.8269], ["O", 0.3717, 0.6704, 0.9622], ["O", 0.0763, 0.7291, 0.9666], ["O", 0.6995, 0.5266, 0.8309], ["O", 0.8756, 0.6835, 0.6199], ["Ge", 0.3094, 0.5141, 0.6336], ["O", 0.0176, 0.017, 0.6238], ["O", 0.6804, 0.8602, 0.9624], ["O", 0.8536, 0.1565, 0.963], ["Si", 0.5214, 0.3231, 0.8928], ["Ge", 0.1023, 0.5354, 0.6686], ["O", 0.453, 0.4803, 0.6217], ["O", 0.283, 0.761, 0.7662], ["Ge", 0.6202, 0.8946, 0.6407], ["O", 0.3601, 0.6731, 0.6186], ["O", 0.7603, 0.1839, 0.7179], ["O", 0.2991, 0.517, 0.7569], ["Ge", 0.4455, 0.318, 0.7044], ["Si", 0.1468, 0.68, 0.7864], ["Ge", 0.559, 0.1258, 0.8441], ["Ge", 0.4673, 0.3387, 0.6365], ["O", 0.0798, 0.6007, 0.9189], ["O", 0.8306, 0.0381, 0.7631], ["O", 0.79, 0.6307, 0.9598], ["O", 0.8567, 0.0169, 0.9151], ["O", 0.9718, 0.7834, 0.9102], ["O", 0.2149, 0.382, 0.9598], ["O", 0.392, 0.7279, 0.7165], ["Ge", 0.0139, 0.1518, 0.9027], ["O", 0.6402, 0.4301, 0.9136], ["O", 0.5524, 0.5328, 0.7843], ["O", 0.0927, 0.2801, 0.7685], ["O", 0.4144, 0.6179, 0.857], ["O", 0.872, 0.3929, 0.8353], ["O", 0.5229, 0.7806, 0.6682], ["Ge", 0.1696, 0.017, 0.638], ["O", 0.9596, 0.3664, 0.6642], ["O", 0.1705, 0.3671, 0.6192], ["O", 0.4584, 0.4058, 0.8766], ["O", 0.1844, 0.8885, 0.6219], ["Ge", 0.4901, 0.5769, 0.8855], ["O", 0.0998, 0.6193, 0.6993], ["Ge", 0.8384, 0.9987, 0.9511], ["O", 0.2616, 0.9726, 0.805], ["Ge", 0.9278, 0.7281, 0.754], ["O", 0.5502, 0.9832, 0.6227], ["O", 0.5438, 0.1884, 0.8117], ["O", 0.614, 0.2876, 0.8666], ["Ge", 0.1223, 0.1192, 0.6946], ["O", 0.413, 0.1719, 0.9041], ["O", 0.2554, 0.5249, 0.6675], ["Ge", 0.709, 0.0389, 0.7405], ["Ge", 0.0075, 0.1102, 0.7558], ["O", 0.0685, 0.6256, 0.6416], ["O", 0.9066, 0.7998, 0.8469], ["O", 0.6642, 0.6903, 0.874], ["Ge", 0.9954, 0.6962, 0.7047], ["O", 0.5742, 0.0435, 0.7604], ["O", 0.279, 0.5119, 0.9097], ["O", 0.9581, 0.7479, 0.6729], ["O", 0.0541, 0.8393, 0.7284], ["Ge", 0.973, 0.7502, 0.8749], ["Ge", 0.2487, 0.8771, 0.8353], ["Ge", 0.7265, 0.6952, 0.841], ["O", 0.5183, 0.6035, 0.921], ["Ge", 0.2455, 0.5015, 0.8461], ["O", 0.0801, 0.5127, 0.7811], ["Ge", 0.7724, 0.4514, 0.8515], ["Ge", 0.1155, 0.4862, 0.9004], ["O", 0.2695, 0.2267, 0.7137], ["Si", 0.9277, 0.6414, 0.6467], ["O", 0.2474, 0.4688, 0.8104], ["O", 0.552, 0.7633, 0.7674], ["O", 0.7057, 0.1061, 0.8434], ["O", 0.9999, 0.0859, 0.8686], ["O", 0.204, 0.7185, 0.8186]]}, "definitions": "The barrier for holes is the channel's valence edge less the insulator's, and that for electrons is the insulator's conduction edge less the channel's. By our own rule, the glass's valence edge passes over one filled level for every 20 anions, which in oxides usually puts it 0.2 to 0.7 eV under the highest, and with nitrogen can put it further. Its conduction edge passes over up to as many empty levels that are spread over fewer than ten atoms.", "run_times": ["r²SCAN and HSE06 on the channel's crystal (4 atoms): 11 s on 16 vCPUs (Intel Xeon).", "melt, quench and vibrations of the glass with PET-MAD, 6 runs (120 atoms): 2,340 to 3,196 s each on 4 vCPUs (AMD EPYC).", "r²SCAN relaxation of the glass in the DFT code, 6 runs (120 atoms): 107 to 389 s each on 16 vCPUs (AMD EPYC, Intel Xeon).", "levels of the glass in the DFT code, once with HSE06 and twice with dielectric-dependent PBE0, 6 runs (120 atoms): 426 to 855 s each on 16 vCPUs (AMD EPYC, Intel Xeon).", "melt and quench of the insulator on the channel with PET-MAD, 10 runs (297 atoms): 1,102 to 2,751 s each on 16 vCPUs (AMD EPYC).", "r²SCAN relaxation of the stack in the DFT code, 10 runs (387 atoms): 268 to 694 s each on 16 vCPUs (AMD EPYC, Intel Xeon)."]}